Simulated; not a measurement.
{"formula": "Zn4Se3S", "space_group": "P-43m", "property": "point defect", "of": {"defect": "Li on Zn's site"}, "method": {"name": "r²SCAN supercell at one k-point, searched from several starting structures in PBEsol, corrected for its size, and set against HSE06's band edges", "program": "VASP 6.6.1, with our DFT code for the band edges and the permittivity, and pydefect 0.10.1 for the correction", "known_error": "Twenty-four acceptors' levels were 0.26 eV from measured ones on average, and mostly too deep, and localised holes were up to 0.8 eV too deep; formation energies were 0.5 eV off for Schottky and Frenkel pairs, nearly all in halides, and a like calculation of neutral oxygen vacancies was 0.8 eV off."}, "notes": ["Charges from +1 to −1 were calculated, in a supercell of 48 atoms whose images lie 9.7 Å apart. There, at one mean-value k-point, away from Γ, VASP relaxed eleven defect structures with PBEsol, and then, with r²SCAN, the best at each charge that the defect held. A relaxation stops, often at its first step in the second functional, once it is predicted to gain under 4 meV more in the first or 8 meV in the second, and that gain is counted. One that runs out of steps may have up to 50 meV left. The size correction (after Kumagai and Oba) uses a static permittivity of 9.3.", "The remaining notes are on the crystal's structure and ground state.", "The gap in r²SCAN is typically 20 to 30% too narrow, by our tests."], "caution": "Some of these results are doubtful; see the notes after them.", "structure": {"cell": {"a": 5.597}, "sites": [["Zn", "4e", 0.2436, 0.2436, 0.2436], ["Se", "3c", 0, 0.5, 0.5], ["S", "1a", 0, 0, 0]], "relaxed_in": "r²SCAN", "starting_structure": "an ordered model of a disordered alloy, made by putting other elements into a structure from the Materials Project or the Crystallography Open Database and relaxing it with the learned potential PET-OMat"}, "values": {"host_band_gap_eV": 2.58, "stable_charges": [0, -1], "further_charges_may_be_stable": true, "transition_levels": [{"charges": "0/-1", "above_valence_band_eV": null, "below_conduction_band_eV": null}], "formation_energy_with_fermi_level_at_valence_band_top_eV": {"0": null, "-1": 1.27}, "formation_energy_with_fermi_level_in_mid_gap_eV": -0.02, "growth_for_these_energies": {"favours_the_defect": "most", "chemical_potentials_from_elements_at_0_K_eV": {"Li": -2.14, "Zn": -1.7}, "in_equilibrium_with": ["the phases into which the crystal would decompose, in its place", "elemental Se", "solid ZnS from the Materials Project", "solid Li₂Se from the Materials Project"]}, "unpaired_electrons": {"0": 1, "-1": 0}}, "ground_state": {"method": "r²SCAN", "program": "our DFT code", "energy_above_hull_meV_per_atom": 7, "magnetic_order": "none"}, "notes_on_the_results": {"notes": ["Aligned by the mean electrostatic potential, HSE06's valence-band top lies 0.36 eV below r²SCAN's, and its conduction-band bottom 0.21 eV above r²SCAN's, whose gap is 2.01 eV with the supercell's settings. Unless it is said below, a deep level stays put while those edges move, so its depth changes by that edge's shift.", "With r²SCAN, VASP also ran the states that are stable or nearly so in a larger supercell, of 96 atoms whose images lie 13.7 Å apart, but at a charge of 0, a carrier that was held in the first cell didn't stay localised there. So they all keep the first cell's energies, of which that state's is less sure than usual.", "It isn't known whether the defect can turn positive.", "At a charge of −1, it has 1 S at 2.39 Å and 3 Se at 2.47 Å, where Zn had 1 S at 2.36 Å and 3 Se at 2.45 Å. At a charge of 0 the defect has the localised hole. 50% of its orbital is on one Se, with 15% in all on two more Se nearby. The first Se's 3 bonds to Zn, of 2.41 Å, lengthen by 0.06 Å, and its bond to Li, of 2.47 Å, lengthens by 0.36 Å. The Se moves 0.26 Å relative to those neighbours.", "These energies put the crystal 7 meV per atom above its competing phases of other formulas, which is within the functional's error, so it is taken as level with them, which narrows the chemical potentials' range or fixes them.", "The following capture's numbers are only for information, and aren't settled, since the energy of one of its two charges isn't. At a charge of 0 the defect can capture an electron from the conduction-band bottom, which frees 2.38 eV. The atoms then move, by 3.0 amu^½ Å in mass-weighted distance, and give 0.41 eV to phonons, so the emission peaks at 1.97 eV. Of that relaxation, 0.11 eV is the correction for the cell's size, mostly for the ions' polarisation beyond it. The motion and its forces are only those within the cell. By the forces that set off that motion, the phonons' mean energy is 26 meV, and so the Huang–Rhys factor is 16. That makes the band 0.25 eV wide at half its height in the cold, and 0.36 eV at 300 K. The two states' parabolas cross 2.3 eV up, which is the classical barrier to capture without light. Any error in HSE06's gap passes into these energies.", "At a charge of 0 the hole was trapped only in the first supercell, so it may be shallow, and that charge's energy and levels aren't settled.", "These numbers aren't settled, and are only for information. With the Fermi level at the valence-band top, the formation energy came out at 1.06 eV at a charge of 0. A localised carrier's energy is from an orbital of the distorted cell without it, and moves with its band edge from r²SCAN to HSE06. Counted from the valence-band top, the runs put the level (0/−1) at 0.20 eV.", "With the Fermi level less than 1.32 eV below the conduction-band bottom its energy is below zero, so it would form until it had pushed the Fermi level back.", "Only the nearest neighbours are listed, so longer bonds may be left out. HSE06 often makes so wide a gap too narrow, by a few tenths of an eV or, in the widest, by over 2 eV, so levels may lie further from one edge or both than is given, and one just inside the true gap may be missed. The edges' error also passes into the formation energies of charged states, and of those with a shallow or localised carrier."]}, "run_times": {"this_property": ["Our DFT code, r²SCAN single point (8 atoms, 54 k-points): 5 s on 4 vCPUs (AMD EPYC).", "Our DFT code, HSE06 single point (8 atoms, 54 k-points): 9 s on 16 vCPUs (AMD EPYC).", "Our DFT code, r²SCAN single point with band energies (8 atoms, 108 k-points, bands at 4 k-points): 7 s on 4 vCPUs (AMD EPYC).", "Our DFT code, r²SCAN DFPT Γ-point phonons, permittivity and Born charges with their ground state (8 atoms, 5×5×5 k-mesh, 5×5×5 k-mesh for the density and further k-points of its own for the field's response): 20 s on 16 vCPUs (AMD EPYC).", "pydefect, finite-size charge corrections, 16 runs: 2 to 3 s each on 4 vCPUs (AMD EPYC), summing to 34 s.", "Its runs, timed or not, include those on the perfect crystal, and any on an element, but not those behind its hull of competing phases."]}}